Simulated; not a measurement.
{"formula": "Bi2CdNpO8", "space_group": "Cmmm", "property": "relaxed structure and formation energy", "method": {"name": "r²SCAN", "program": "dft", "known_error": "On compounds of Pa to Cm in our tests, with or without rVV10, it missed over 50 measured formation enthalpies by 0.07 to 0.08 eV per atom and 147 volumes by 2.2% on average."}, "notes": ["A learned potential took the relaxation's first steps, and DFT finished it. No distortion of lower symmetry was looked for, except any that an order of spins or orbitals brings, so the crystal may be unstable against one.", "The values with spin–orbit coupling rest on a further run, with no atom moved and the spins started along c. All the others leave it out. With Pa to Cm we haven't tested the coupling's effect on the formation energy against measurement, and it can differ much between functionals and between programs.", "The hull is built from a list of measured and predicted phases of these elements, in the same method. Most of those were relaxed by a learned potential and then loosely by DFT, which in a few left the potential's cell as it was.", "In our tests the cohesive energies of Th to Cm missed by up to 1 eV per atom.", "Without spin–orbit coupling, which lowers free atoms of Tl, Pb, Bi and Po, the cohesive energy is too high.", "The states at the Fermi level are averaged over about 0.1 eV.", "A label such as O1 counts that element's sites, in the structure's order.", "Our list of phases has no other structure of this formula, so none was compared.", "A partly filled 5f shell has several states in r²SCAN, and a calculation can end in one that is up to 0.1 eV per atom above the lowest, with another gap and another ranking of the magnetic orders.", "The moments on neptunium are the spins alone, without the orbital moment, which opposes the spin and is usually as large or larger. The real moments on neptunium, and their order, may be quite different, or they may vanish.", "Neptunium has no stable isotope, so this crystal is radioactive.", "r²SCAN can give a metal moments that are too large, or that the real one lacks, and can choose the wrong order."], "caution": "Some of these results are doubtful; see the notes after them.", "values": {"formation_energy_eV_per_atom": -1.73, "energy_above_hull_meV_per_atom": 74, "cohesive_energy_eV_per_atom": 4.46, "band_gap_eV": 0.0, "states_at_fermi_level_per_eV_per_atom": 0.14, "unenhanced_sommerfeld_coefficient_mJ_per_K2_per_mol_of_atoms": 0.32, "density_g_per_cm3": 8.36, "volume_Å3_per_atom": 14.82, "magnetic_order": "ferromagnetic", "kind_of_order_is_decided_in_this_method": false, "net_moment_μB_per_formula_unit": 1.11, "formation_energy_with_spin_orbit_eV_per_atom": -1.669, "band_gap_with_spin_orbit_eV": 0.0, "states_at_fermi_level_with_spin_orbit_per_eV_per_atom": 0.12, "dimensions_of_bonding": 3, "is_polar": false, "nearest_neighbours_Å": {"Np–O": 2.03, "Bi–O": 2.18, "Cd–O": 2.21}, "neighbours": {"Bi": "6 O (2 at 2.18, 2 at 2.24 and 2 at 2.26 Å) [BiO₆ octahedron, angles 77 to 103°]", "Cd": "6 O (2 at 2.21 and 4 at 2.39 Å) [CdO₆ octahedron, angles 69 to 111°]", "Np": "6 O (4 at 2.03 and 2 at 2.16 Å) [NpO₆ octahedron, angles 84 to 96°]", "O1": "2 Bi at 2.18 Å and 1 Cd at 2.21 Å", "O2": "1 Np at 2.16 Å and 2 Bi at 2.26 Å", "O3": "1 Np at 2.03 Å, 1 Bi at 2.24 Å and 1 Cd at 2.39 Å"}, "shortest_distances_of_other_pairs_Å": {"Bi–Bi": 3.43, "Cd–Np": 3.48, "Bi–Cd": 3.95, "Bi–Np": 3.98}, "lowest_mixture_of_other_formulas": [{"formula": "Bi2NpO6", "space_group": "Pca2_1", "share_of_atoms": 0.6, "formation_energy_eV_per_atom": -2.12, "structure_is_by_analogy": true}, {"formula": "Bi2Cd4O9", "space_group": "P-3c1", "share_of_atoms": 0.25, "formation_energy_eV_per_atom": -1.134, "structure_is_from": "Alexandria"}, {"formula": "CdNpO4", "space_group": "Cmmm", "share_of_atoms": 0.1, "formation_energy_eV_per_atom": -2.478, "structure_is_by_analogy": true}, {"formula": "O2", "space_group": "C2/m", "share_of_atoms": 0.05, "formation_energy_eV_per_atom": -0.028, "structure_is_from": "the Materials Project"}], "energy_above_that_mixture_meV_per_atom": 74}, "structure": {"cell": {"a": 7.127, "b": 7.175, "c": 6.954}, "sites": [["Bi", "4k", 0, 0, 0.2463], ["Cd", "2b", 0.5, 0, 0], ["Np", "2c", 0.5, 0, 0.5], ["O", "4g", 0.19, 0, 0], ["O", "4h", 0.1972, 0, 0.5], ["O", "8n", 0, 0.3106, 0.2822]], "relaxed_in": "r²SCAN", "before_relaxation": {"source": "a calculated one from the Alexandria database", "space_group": "Cmmm", "cell": {"a": 7.175, "b": 7.323, "c": 7.143}, "sites": [["Bi", "4k", 0, 0, 0.2429], ["Cd", "2b", 0.5, 0, 0], ["Np", "2c", 0.5, 0, 0.5], ["O", "4g", 0.1949, 0, 0], ["O", "4h", 0.2125, 0, 0.5], ["O", "8n", 0, 0.3155, 0.2893]]}}, "notes_on_the_results": {"notes": ["Through its 6 O, Bi shares edges with 2 Bi, and corners with 4 Cd and 4 Np. Through its 6 O, Cd shares edges with 2 Np, and corners with 8 Bi. Through its 6 O, Np shares edges with 2 Cd, and corners with 8 Bi.", "The formation energy is relative to rhombohedral Bi, hcp Cd, α-Np and O₂ molecules.", "The magnetic order is undecided, since the lowest states are too close to rank with confidence.", "It has no gap, as the valence and conduction bands overlap, by at least 0.32 eV. r²SCAN puts the filled 5f levels of neptunium too high and the empty ones too low, which can close a gap, and then makes its magnetic order unreliable. Such salts are usually insulators, so the real crystal may well have a gap.", "With spin–orbit coupling it has no gap, as the valence and conduction bands, of both spins together, overlap by at least 0.24 eV. Without it there is none, as they overlap by at least 0.30 eV. The two overlaps come from different k-points, so a change in them needn't all be the coupling's."]}, "run_times": {"relaxation_and_ground_state": ["The learned potential PET-OMat, first guess at the structure, which DFT may not use (12 atoms): 8 s on 4 vCPUs (AMD EPYC).", "r²SCAN single point, 6 runs (12 atoms): from 18 s (150 k-points, light settings) to 63 s (500 k-points) on 4 vCPUs (Intel Xeon), summing to 4.2 min.", "r²SCAN single point, 15 runs (spin-polarised): from 9 s (24 atoms, 75 k-points, light settings) to 3.1 min (24 atoms, 256 k-points) on 16 vCPUs, summing to 11 min.", "r²SCAN relaxation, 2 runs (12 atoms, 216 k-points): 63 s (10 steps) and 3.6 min (spin-polarised, 11 steps) on 16 vCPUs (Intel Xeon).", "r²SCAN single point with band energies, 3 runs (12 atoms, 512 k-points, spin-polarised): from 55 s (bands at 34 k-points) to 2.1 min (bands at 683 k-points) on 16 vCPUs (Intel Xeon), summing to 4.3 min.", "r²SCAN single point with density of states (12 atoms, 108 k-points, 864-point k-mesh for the density of states, spin-polarised): 36 s on 16 vCPUs (Intel Xeon).", "r²SCAN+SOC single point with density of states (12 atoms, 108 k-points, 864-point k-mesh for the density of states): 3.6 min on 16 vCPUs (Intel Xeon).", "r²SCAN+SOC single point with band energies (12 atoms, 108 k-points, bands at 18 k-points): 78 s on 16 vCPUs (Intel Xeon).", "Together these used 7.1 vCPU-hours."]}}